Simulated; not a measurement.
{"formula": "La6FeGe2S14", "space_group": "P3", "property": "band gap and magnetic moments under pressure", "method": {"name": "r²SCAN, from cells of slightly less and more volume with the shape and atoms relaxed, at 0 K", "program": "dft", "known_error": "In our tests of r²SCAN on nine mostly stiff crystals without moments, the gap's dE/d ln V was on average 1.0 eV from the measured one and its dE/dP 7 meV per GPa, though a soft crystal's error per GPa can be many times that, and those tests say nothing of a magnet's slopes."}, "notes": ["The remaining notes are on the crystal's structure and ground state.", "r²SCAN can choose the wrong magnetic order, or give one to a crystal that really has none."], "caution": "The crystal's structure or ground state is in some doubt; see the notes after the results.", "structure": {"cell": {"a": 10.355, "c": 5.854}, "sites": [["La", "3d", 0.1264, 0.3551, 0], ["La", "3d", 0.356, 0.2306, 0.4972], ["Fe", "1a", 0, 0, 0.7313], ["Ge", "1b", "1/3", "2/3", 0.585], ["Ge", "1c", "2/3", "1/3", 0.0785], ["S", "1b", "1/3", "2/3", 0.2126], ["S", "1c", "2/3", "1/3", 0.7066], ["S", "3d", 0.0837, 0.2403, 0.4973], ["S", "3d", 0.1075, 0.5853, 0.732], ["S", "3d", 0.2403, 0.1541, 0.9681], ["S", "3d", 0.5207, 0.1079, 0.2267]], "relaxed_in": "r²SCAN", "starting_structure": "a guess, made by putting other elements into another crystal's structure, and relaxing or resizing it with learned potentials"}, "values": {"gap_slope_with_pressure_meV_per_GPa": null, "gap_slope_with_log_volume_eV": null, "least_direct_gap_slope_with_log_volume_eV": null, "log_moment_slope_with_log_volume": null, "hydrostatic_bulk_modulus_GPa": null}, "ground_state": {"method": "r²SCAN", "program": "dft", "energy_above_hull_meV_per_atom": 0, "band_gap_eV": 0.82, "magnetic_order": "ferromagnetic", "kind_of_order_is_decided_in_this_method": false}, "notes_on_the_results": {"notes": ["Under pressure the cell's shape doesn't follow smoothly, so the numbers that follow may be far off, and don't count as results. With 2% less and more volume (steps of 0.02 in ln V), and the shape and atoms relaxed, in the same magnetic order, the pressure changes by +1.46 and −1.33 GPa, which is a bulk modulus of 69.9 GPa. Each 1% of volume changes a by 0.32% and c by 0.36%. The r²SCAN gap changes by +1 meV when squeezed and by −2 meV when stretched, so dE/d ln V is −0.05 eV and dE/dP is 0.8 meV per GPa. The least direct gap changes by +6 meV when squeezed and by −4 meV when stretched, so its dE/d ln V is −0.25 eV and its dE/dP is 3.6 meV per GPa. The integral of the spin density's size, which is 0.18 μB per atom, changes by +0.02% when squeezed and by 0.00% when stretched, so d ln m/d ln V is 0.00. The net moment doesn't change.", "The remaining notes are on the crystal's structure and ground state.", "The magnetic order is undecided, since the lowest states are too close to rank with confidence.", "A distortion to a lower symmetry strains the crystal by up to 0.5% and shifts atoms by up to 0.04 Å, which is averaged out in the structure that is given.", "Without a U, the gap in r²SCAN of a compound with moments on an open d shell can be several times too narrow."]}, "run_times": {"this_property": ["r²SCAN relaxation in a fixed cell, 11 runs (23 atoms, 96 k-points, spin-polarised): from 2.8 min (1 step) to 20 min (12 steps) on 16 vCPUs (AMD EPYC), summing to 93 min.", "r²SCAN single point with band energies, 3 runs (23 atoms, 96 k-points, bands at 104 k-points, spin-polarised): 3.0 to 3.9 min each on 16 vCPUs (AMD EPYC), summing to 10 min.", "Together these used 27 vCPU-hours."]}}